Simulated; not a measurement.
{"formula": "W", "space_group": "Im-3m", "property": "the elastic constants, and the bulk, shear and Young's moduli, in HSE06", "method": {"name": "small strains in HSE06, starting from the crystal as relaxed in HSE06", "program": "dft", "run_in": "HSE06", "as_run": ["The DFT code strained the relaxed crystal in HSE06. Its stresses are corrected for a coarse k-mesh by runs of r²SCAN. r²SCAN has next to no gap there, so that correction is rough."], "in_general": "The crystal is relaxed in HSE06, with D3 dispersion if its ground state is in HSE06+D3 or has layers, chains or molecules, and strained slightly along each independent direction, in its magnetic order. Each cell's atoms are relaxed on a coarse k-mesh, and r²SCAN's change of stress on a fine one corrects for that, except in magnetic, correlated or nearly gapless insulators. The moduli are Hill's means at 0 K. The DFT code relaxes the crystal and each strained cell's atoms, and gives the stresses. Our own scripts combine them and fit the constants."}, "caution": "Some of these results are doubtful; see the notes after them.", "structure": {"cell": {"a": 3.163}, "sites": [["W", "2a", 0, 0, 0]], "relaxed_in": "HSE06", "starting_structure": "a measured one from the Crystallography Open Database"}, "values": {"bulk_modulus_in_HSE06_in_GPa": 336, "shear_modulus_in_HSE06_in_GPa": 181, "Young's_modulus_in_HSE06_in_GPa": 460}, "notes_on_the_results": {"notes": ["The DFT code strained the relaxed crystal in HSE06. Its stresses are corrected for a coarse k-mesh by runs of r²SCAN. r²SCAN has next to no gap there, so that correction is rough.", "Elastic constants in GPa (atoms relaxed under strains of about 2%): C₁₁ = 596, C₁₂ = 206, C₄₄ = 172.", "A polycrystal, by Hill's mean: bulk modulus 336 GPa, shear modulus 181 GPa, Young's modulus 460 GPa, Poisson's ratio 0.27.", "With 4,096 k-points on the coarse mesh in place of 2,744, the bulk and shear moduli are 334 and 173 GPa, and single strains' stiffnesses move by up to 7%.", "Held at the hybrid's lattice and not its own, and with its atoms relaxed, r²SCAN gives a bulk modulus of 329 GPa and a shear modulus of 165 GPa."], "on_the_method": {"caveats": ["With 4,096 k-points on the coarse mesh in place of 2,744, the bulk and shear moduli are 334 and 173 GPa, and single strains' stiffnesses move by up to 7%."]}}, "run_times": {"this_calculation": ["r²SCAN relaxation in a fixed cell for the elastic constants (1 atom, 30×30×30 k-mesh, 1 step): 3 s on 4 vCPUs (AMD EPYC).", "r²SCAN relaxation in a fixed cell for the elastic constants, 2 runs (1 atom, 30×30×30 k-mesh, 1 step): 6 to 8 s each on 16 vCPUs (AMD EPYC).", "HSE06 relaxation in a fixed cell for the elastic constants, 2 runs (1 atom, 14×14×14 k-mesh, 1 step): 32 to 38 s each on 16 vCPUs (AMD EPYC).", "r²SCAN single point for the elastic constants, 6 runs (1 atom): from 3 s (14×14×14 k-mesh) to 23 s (30×30×30 k-mesh) on 4 vCPUs, summing to 60 s.", "HSE06 single point for the elastic constants, 2 runs (1 atom, 16×16×16 k-mesh): 56 s each on 16 vCPUs (Intel Xeon).", "Together these used 56 vCPU-minutes."]}}